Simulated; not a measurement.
{"formula": "Y4RhIn12", "space_group": "Im-3m", "property": "optical response and colour of a metal", "method": {"name": "r²SCAN", "program": "dft", "known_error": "In our tests on 21 metals, its reflectance near 633 nm missed the measured one by 4 percentage points in the median, but by 19 to 28 in copper, TiN and AuAl₂, and in an earlier test by 38 in VN."}, "notes": ["The spectrum is that of independent particles, without local fields or spin–orbit coupling. The free electrons' damping isn't calculated, but taken as 0.1 eV. The transitions between bands are smeared by 0.1 eV, and their lifetimes, which would smooth peaks and dips, are left out.", "A reflectance is a flat surface's at normal incidence, and the colour is that of its mirror reflection in daylight. They and ε are means over polarisations. The film is free-standing and has that mean ε, and the sunlight is AM1.5G. The sphere is far smaller than the wavelength, and a value for a range is a mean over photon energy.", "The lowest plasmon is taken as the first energy at which ε₁ rises through zero with an ε₂ under 2, or under 5 if that zero is sharp. The strongest peak of energy loss can lie far higher. Over 8 eV ε₁ often grazes zero, so the plasmon can be many eV wide, and another zero could have counted. Its energy hasn't been tested against measurement."], "values": {"unscreened_plasma_energy_of_free_electrons_eV": 3.58, "lowest_plasmon_eV": 12.29, "interband_onset_eV": null, "reflectance_percent": {"450 nm": 63, "550 nm": 61, "633 nm": 61, "650 nm": 60}, "permittivity_at_633_nm": {"ε1": -4.1, "ε2": 26}, "interband_ε2": {"0.5 eV": 90, "0.75 eV": 57, "1 eV": 59, "1.25 eV": 38, "1.5 eV": 26, "2 eV": 25, "3 eV": 14, "5 eV": 6.9}, "plasmonic_quality_−ε1/ε2_at_633_nm": 0.16, "colour_CIELAB": {"L*": 82, "a*": 0, "b*": -1, "C*": 1}, "sunlight_absorbed_by_an_opaque_piece_percent": 35, "daylight_through_a_10_nm_film_percent": 17, "absorption_of_a_small_sphere_in_water_um2_per_um3": {"400 to 700 nm": 13, "700 to 1350 nm": 4.3}, "mean_interband_ε2_from_800_to_2500_nm": 51}, "structure": {"cell": {"a": 9.333}, "sites": [["Y", "8c", 0.25, 0.25, 0.25], ["Rh", "2a", 0, 0, 0], ["In", "12d", 0.25, 0, 0.5], ["In", "12e", 0.2815, 0, 0]], "relaxed_in": "r²SCAN", "starting_structure": "a guess, made by putting other elements into a known structure and scaling its cell"}, "ground_state": {"method": "r²SCAN", "program": "dft", "energy_above_hull_meV_per_atom": 27, "magnetic_order": "none"}, "notes_on_the_results": {"notes": ["The mean ε₁ first rises through zero at 0.79 eV, but with an ε₂ of 62 that is too damped to count as a plasmon. The lowest zero that is sharp, or has little loss, is the plasmon at 12.29 eV.", "The mean ε₂ of the transitions between bands is already over 1 at 0.3 eV, the lowest energy that is looked at, so no onset is given. A clear window, in which it stays under 1 just above the plasmon, is looked for only where the plasmon lies under 5 eV.", "The absorption of a small sphere of it in water has no strong, clear peak between 0.5 and 5 eV, but rises to 71 μm² per μm³ by 5 eV. The sphere's plasmon needs ε₁ near −3.5 and a small ε₂."]}, "run_times": {"this_property": ["r²SCAN single point with independent-particle optics (17 atoms, 6×6×6 k-mesh, 247 bands, k·p interpolation between the k-points): 81 s on 4 vCPUs (AMD EPYC)."]}}